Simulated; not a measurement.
{"formula": "AlCrAsO6", "space_group": "P-31c", "property": "magnetic ground state among collinear orders", "method": {"name": "r²SCAN+U (U = 1 eV on Cr)", "program": "dft", "known_error": "On oxides and halides with a U in our tests, it told rightly whether a magnet has a net moment or is an antiferromagnet in 158 of 184, missed measured ordered moments by 0.3 μB on average, and gave an order to 10 of 11 that really have none. Its competing phases and elements may have used one too. Put on one zero, their energies agreed within 0.13 meV per atom in nine of ten, but about one magnetic run in fifty ended in another state."}, "notes": ["The moments are spins alone, and a site's is that within a sphere whose radius is about 0.4 of its atom's shortest bond.", "The polarisation is averaged over about 0.1 eV."], "caution": "Some of these results are doubtful; see the notes after them.", "values": {"magnetic_order": "ferromagnetic", "kind_of_order_is_decided_in_this_method": true, "net_moment_μB_per_formula_unit": 2.0, "magnetisation_T": 0.28, "site_moments_μB": {"Cr": 2.16, "O": -0.1}, "spin_polarisation_at_fermi_level_percent": 100, "whole_band_gap_of_the_insulating_spin_eV": 3.27, "list_of_orders": [{"order": "parallel spins", "energy_meV_per_magnetic_atom": 0}, {"order": "spins opposed in none of the Cr–Cr pairs at 4.19 Å and 1/3 at 4.75 Å", "energy_meV_per_magnetic_atom": 19.4}, {"order": "spins opposed in none of the Cr–Cr pairs at 4.19 Å and 2/3 at 4.75 Å", "energy_meV_per_magnetic_atom": 42}, {"order": "spins opposed in half of the Cr–Cr pairs at 4.19 Å and none at 4.75 Å", "energy_meV_per_magnetic_atom": 68}, {"order": "spins opposed in all of the Cr–Cr pairs at 4.19 Å and none at 4.75 Å", "energy_meV_per_magnetic_atom": 81}]}, "structure": {"cell": {"a": 4.753, "c": 8.381}, "sites": [["Al", "2c", "1/3", "2/3", 0.25], ["Cr", "2b", 0, 0, 0], ["As", "2d", "2/3", "1/3", 0.25], ["O", "12i", 0.0081, 0.3466, 0.6314]], "relaxed_in": "r²SCAN+U (U = 1 eV on Cr)", "starting_structure": "a calculated one from the Alexandria database"}, "ground_state": {"method": "r²SCAN+U", "program": "dft", "energy_above_hull_meV_per_atom": 98}, "notes_on_the_results": {"notes": ["By their coarse meshes of k-points, the list's energies can be several meV off.", "This is the lowest state found from nine collinear starts. The list's distances and energies, per Cr, are from rougher runs with fewer k-points, on the structure relaxed from parallel spins. With the two compared states relaxed and with the full k-points, the best other state of short period lies 40 meV per Cr higher. An order that turns over less often, as with two layers up and two down, lies closer to parallel spins, at +19.2 meV per Cr with the full k-points, but isn't counted as the best other state. The list leaves out further states, from +81 up.", "The Cr ions lie on a symmetry axis and, by a rough count from the net moment, may have their d level partly filled, and no run started from a Jahn–Teller distortion that alternates from ion to ion. So r²SCAN+U could have missed a gap that needs such a distortion, or an order of the orbitals or charges.", "The electrons with a U may settle in several states, and this is the lowest that a search found in this cell.", "It is a half-metal, with its gap in the minority spin.", "The crystal comes out as a metal with its U, which suits insulators: a U favours moments, and an order of charges or orbitals that would open a gap can be missed."]}}